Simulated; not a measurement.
{"formula": "EuAuAs", "space_group": "P6_3/mmc", "property": "surface energy and work function", "of": {"face": "(0 0 0 1)", "termination": "half a plane of Eu, with AuAs at 2.06 Å beneath it as cut"}, "method": {"name": "r²SCAN on a slab", "program": "dft", "known_error": "In our r²SCAN tests on four faces of Fe and Ni, work functions were 0.25 to 1.0 eV too low, and Fe's mean surface energy matched measurement; other magnets' are untested."}, "notes": ["The slab was started in the crystal's magnetic order, and no other was tried at the face.", "The surface stress is rough: in our test on one face of a metal, it went from 0.8 to 1.9 N/m with the mesh and the thickness.", "The moments are sizes, for each element's outermost atoms, however deep those lie. Each is within a sphere whose radius is about 0.4 of its atom's shortest bond, so a change in that bond at the face changes the value by that alone.", "The cut leaves half of one plane on each side, and a face that ends in a whole plane can have very different values.", "The cut breaks 17.4 Eu–As (3.30 Å) and 17.4 Eu–Au (3.30 Å) bonds per nm², for the two new faces together.", "The slab is bare and stoichiometric. A learned potential (PET-OMat) chose its cut and starting positions, from which r²SCAN relaxed it. A reconstruction may have been missed, and no other thickness was tried.", "The values leave out spin–orbit coupling.", "The remaining notes are on the crystal's structure and ground state.", "r²SCAN puts Eu's filled 4f levels too high, which narrows the gap of a compound of divalent Eu or closes it, and its volume can be 5% too small.", "r²SCAN can choose the wrong magnetic order in a metal."], "values": {"surface_energy_J_per_m2": 0.96, "work_function_eV": 2.16, "tensile_surface_stress_averaged_over_directions_N_per_m": -0.1, "outer_atoms_move_out_from_slab_middle_A": {"Eu": -0.36}, "moment_within_spheres_of_topmost_atoms_μB": {"Eu": 6.91}, "their_moment_within_spheres_in_the_crystal_μB": {"Eu": 6.87}}, "structure": {"cell": {"a": 4.46, "c": 8.241}, "sites": [["Eu", "2a", 0, 0, 0], ["Au", "2c", "1/3", "2/3", 0.25], ["As", "2d", "1/3", "2/3", 0.75]], "relaxed_in": "r²SCAN", "starting_structure": "a calculated one from the Materials Project", "slab": {"atoms": 24, "thickness_A": 16.5, "surface_cell": {"a": 4.46, "b": 7.72, "gamma": 90.0}}}, "ground_state": {"method": "r²SCAN", "program": "dft", "energy_above_hull_meV_per_atom": 0, "magnetic_order": "ferromagnetic"}, "notes_on_the_results": {"notes": ["The remaining notes are on the crystal's structure and ground state.", "Spin–orbit coupling takes the ground state's density of states at the Fermi level from 0.14 to 0.26 per eV per atom."]}, "run_times": {"this_property": ["The learned potential PET-OMat, first guess at the structure, which DFT may not use (6 atoms): 9 s on 4 vCPUs (AMD EPYC).", "The learned potential PET-OMat, screening and relaxations of candidate slabs, 3 runs (at most 96 atoms): from 32 s (1 face) to 3.8 min (13 faces) on 16 vCPUs (AMD EPYC), summing to 5.1 min.", "r²SCAN relaxation in a fixed cell, 4 runs (spin-polarised, cell with vacuum): from 56 s (18 atoms, 45 k-points, 5 steps) to 2.2 min (24 atoms, 36 k-points, 5 steps) on 16 vCPUs (AMD EPYC), summing to 6.0 min.", "r²SCAN single point, 6 runs (spin-polarised): from 39 s (6 atoms, 1,547 k-points) to 1.8 min (24 atoms, 91 k-points, cell with vacuum) on 16 vCPUs (AMD EPYC), summing to 7.4 min.", "r²SCAN single point (6 atoms, 1,495 k-points, spin-polarised): 4.0 min on 4 vCPUs (AMD EPYC).", "Together these used 5.2 vCPU-hours.", "These runs were for 4 cuts of its faces together."]}}